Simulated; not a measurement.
{"formula": "YRh7", "space_group": "Fm-3m", "property": "plasma frequency and Fermi velocity", "method": {"name": "r²SCAN", "program": "The DFT code and BoltzTraP2 26.3.1", "known_error": "In our tests on 28 metals, its plasma frequencies missed the measured ones by 13% in the median and were mostly too high, most of all in the magnets Fe and FeSn, at 1.7 and 2.6 times the measured."}, "notes": ["BoltzTraP2 interpolated the bands from 165 irreducible k-points. The sums over the Fermi surface are at 300 K, without spin–orbit coupling. The plasma frequency is Drude's, unscreened. All electrons are taken to have one mean free path λ, which isn't calculated. Correlations that make electrons heavier are left out."], "structure": {"cell": {"a": 7.792}, "sites": [["Y", "4a", 0, 0, 0], ["Rh", "4b", 0.5, 0.5, 0.5], ["Rh", "24d", 0, 0.25, 0.25]], "relaxed_in": "r²SCAN", "starting_structure": "a calculated one from the Alexandria database"}, "values": {"plasma_frequency_eV": 6.67, "rms_fermi_velocity_1e5_m_per_s": 5.28, "resistivity_times_mean_free_path_1e-16_ohm_m2": 6.21}, "ground_state": {"method": "r²SCAN", "program": "dft", "energy_above_hull_meV_per_atom": 47, "magnetic_order": "none"}, "notes_on_the_results": {"notes": ["On their own k-mesh, these sums have 0.90 states per eV and atom at the Fermi level."]}, "run_times": {"this_property": ["r²SCAN single point with band energies, 3 runs (8 atoms, 7×7×7 k-mesh): from 9 s (bands at 35 k-points) to 18 s (bands at 165 k-points) on 4 vCPUs (AMD EPYC), summing to 37 s.", "r²SCAN single point with band energies, 2 runs (8 atoms, 7×7×7 k-mesh, bands at 320 k-points): 10 to 12 s each on 16 vCPUs (AMD EPYC).", "BoltzTraP2, band interpolation and Boltzmann transport, 3 runs (8 atoms, 13 bands): from 10 s (165 irreducible k-points) to 12 s (72 irreducible k-points) on 4 vCPUs (AMD EPYC), summing to 34 s.", "Together these used 11 vCPU-minutes."]}}